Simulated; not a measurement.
{"material": "amorphous Si₆₅Ca₂₅B₁₀ oxide", "family": "silicate glasses and oxynitrides", "design": {"base": "Si", "second": "Ca", "second_percent": 25, "third": "B", "third_percent": 10, "fourth": null, "fourth_percent": 0, "nitrogen": 0}, "nominal_atomic_percent": {"B": 3.7, "Ca": 9.26, "O": 62.96, "Si": 24.07}, "method": "One cell of this glass, which learned potentials quenched from the melt and DFT then relaxed. One cell's values scatter about the glass's. Springs kept the hot anions from pairing. So fast a quench leaves more disorder than a real glass has, and the composition may really crystallise or unmix. VASP then calculated the cells in r²SCAN+rVV10 at one k-point, without spin. A cell counts as relaxed if no force is over 0.15 eV/Å. A learned potential proposes how the ions follow a strain or a field, and directions in which it slides are pinned. That can leave one cell's modulus a fifth too high. The moduli are Voigt's averages, an upper bound. Neighbours are counted within 1.32 times the cation's usual distance to its three nearest anions, and their means are over the cations. The mean bond length averages each kind of bond's median. The formation energy is from the elements' crystals and molecules, whose runs had their own cutoff and k-meshes, with no correction. The electrons' responses are plain r²SCAN's. The spectrum is of independent electrons on a finer mesh, with the empty bands raised by HSE06's shift. Tauc's line is fitted where α is 30,000 to 200,000 per cm, and no gap is given where it ends well below the cells' lowest transitions. The index is at 633 nm, from ε∞ in a finite field, with that spectrum's dispersion.", "check_against_measurements": {"summary": "Against measurements on dense films and bulk glasses of oxides and oxynitrides, this method's mean error, and its root-mean-square error in a change, were: density 1% low and 5% (45 cases); Young's modulus 18% low and 21% (29 cases); index 1% high and 3% (34 cases); dielectric constant κ 3% low and 37% (76 cases); Tauc gap 13% low and 23% (31 cases, and 1 with no value). Over amorphous materials of all sorts, they were 1% high and 2% for 50 bond lengths, and 1% high and 13% for 53 coordination numbers. No formation energy or thermal conductivity was compared.", "properties": {"density": {"bar": "met", "least_change_taken_as_resolved": "12%"}, "Young's modulus": {"bar": "missed, with an error in a change of 21% (23% among films), against a bar of 11% and 64% for predicting no change", "least_change_taken_as_resolved": "26%"}, "refractive index": {"bar": "missed, with an error in a change of 4.1% among films, against a bar of 3.5% and 19% for predicting no change", "least_change_taken_as_resolved": "7%"}, "dielectric constant κ": {"bar": "missed, with an error in a change of 37% (45% among films), against a bar of 15% and 90% for predicting no change", "least_change_taken_as_resolved": "57%"}, "Tauc gap": {"bar": "missed, with an error in a change of 23%, against a bar of 9% and 39% for predicting no change", "least_change_taken_as_resolved": "26%"}, "mean bond length": {"bar": "missed, with an error in a change of 2.7% among films, against a bar of 2% and 22% for predicting no change", "least_change_taken_as_resolved": "4%"}, "mean coordination number": {"bar": "missed, with an error in a change of 13% (15% among films), against a bar of 10% and 69% for predicting no change", "least_change_taken_as_resolved": "17%"}}}, "atoms_in_the_cell": {"B": 4, "Ca": 9, "O": 63, "Si": 24}, "density_g_per_cm3": 2.442, "youngs_modulus_gpa": 71.208, "mean_coordination": 4.405, "mean_bond_length_angstrom": 1.86, "formation_energy_ev_per_atom": -3.035, "static_dielectric_constant": 5.556, "refractive_index": 1.539, "tauc_gap_ev": 6.888, "bulk_modulus_gpa": 46.096, "shear_modulus_gpa": 28.654, "electronic_dielectric_constant": 2.339, "hse06_gap_between_levels_at_gamma_ev": 5.816, "failures": [], "structure_from_the_learned_potential": {"cubic_cell_side_angstrom": 11.341, "positions_angstrom": {"B": [[1.996, 10.68, 2.396], [5.779, 0.259, 4.749], [1.998, 9.128, 0.578], [7.525, 9.196, 0.746]], "Ca": [[8.67, 7.051, 2.183], [9.951, 3.668, 1.744], [7.658, 4.838, 4.56], [6.107, 5.546, 0.403], [4.857, 8.483, 1.143], [0.457, 8.365, 9.457], [4.334, 4.074, 5.763], [10.536, 10.864, 0.163], [2.866, 4.711, 2.057]], "O": [[6.525, 8.794, 5.771], [6.588, 3.573, 6.201], [2.289, 7.205, 9.092], [1.481, 4.424, 9.81], [8.668, 5.561, 0.268], [5.742, 10.514, 3.914], [11.0, 10.423, 9.087], [11.038, 1.835, 0.64], [1.799, 10.391, 6.065], [8.199, 7.198, 4.423], [9.126, 6.072, 8.873], [4.376, 6.339, 2.094], [0.725, 9.155, 0.235], [5.676, 8.029, 3.37], [9.93, 3.891, 10.135], [3.03, 8.681, 11.117], [11.303, 3.466, 7.951], [8.451, 3.482, 8.077], [8.47, 10.725, 8.871], [5.865, 10.659, 8.666], [9.934, 5.316, 3.458], [1.473, 1.589, 5.331], [6.432, 10.174, 0.702], [0.668, 2.432, 2.971], [8.254, 3.023, 3.261], [6.852, 5.713, 2.572], [9.902, 0.148, 6.734], [2.299, 6.222, 0.156], [9.959, 1.483, 8.991], [11.128, 11.022, 4.487], [11.064, 6.244, 10.577], [5.335, 0.097, 6.038], [0.48, 6.413, 5.109], [4.022, 1.059, 7.952], [9.023, 9.561, 5.193], [5.263, 5.651, 4.64], [2.652, 3.741, 4.237], [9.643, 5.412, 6.171], [2.127, 7.866, 6.523], [8.811, 9.557, 0.819], [7.046, 7.928, 0.814], [4.65, 3.73, 0.899], [2.538, 2.225, 1.171], [4.966, 1.034, 0.885], [6.267, 1.434, 4.261], [2.528, 9.568, 1.824], [2.311, 11.053, 3.659], [11.109, 7.117, 7.527], [1.13, 0.096, 1.659], [7.029, 0.888, 10.546], [1.676, 5.296, 7.152], [7.101, 1.377, 7.882], [3.805, 9.771, 7.509], [2.85, 3.287, 7.937], [7.467, 0.967, 1.876], [0.663, 4.53, 1.082], [3.742, 2.24, 10.233], [8.715, 0.632, 4.29], [5.489, 3.277, 8.478], [8.557, 7.711, 7.001], [3.914, 8.963, 5.049], [4.715, 6.843, 10.562], [0.083, 3.812, 5.058]], "Si": [[8.075, 8.289, 5.545], [1.071, 6.688, 6.6], [1.445, 4.11, 8.241], [7.13, 0.25, 9.047], [2.911, 9.236, 6.278], [4.79, 11.05, 7.525], [5.517, 6.36, 3.228], [9.915, 11.312, 8.355], [1.007, 5.318, 11.093], [1.007, 1.741, 1.524], [6.481, 0.457, 0.7], [7.688, 1.555, 3.404], [9.603, 5.487, 10.33], [4.04, 2.331, 0.484], [1.283, 2.935, 4.411], [9.656, 11.031, 5.19], [9.903, 3.064, 8.736], [4.066, 2.478, 8.703], [1.307, 0.04, 4.901], [10.697, 5.249, 4.847], [9.564, 6.529, 7.381], [5.456, 9.049, 4.586], [6.939, 2.972, 7.621], [3.176, 7.156, 10.39]]}}, "structure_relaxed_by_dft": {"cubic_cell_side_angstrom": 11.235, "positions_angstrom": {"B": [[2.045, 10.593, 2.349], [5.659, 0.323, 4.701], [1.992, 9.023, 0.546], [7.501, 9.08, 0.715]], "Ca": [[8.62, 7.017, 2.188], [9.803, 3.637, 1.718], [7.502, 4.793, 4.531], [6.106, 5.487, 0.371], [4.828, 8.429, 1.029], [0.509, 8.268, 9.376], [4.154, 4.258, 5.818], [10.463, 10.772, 0.176], [2.86, 4.704, 2.072]], "O": [[6.47, 8.816, 5.683], [6.406, 3.602, 6.202], [2.287, 7.034, 8.915], [1.456, 4.34, 9.709], [8.6, 5.465, 0.329], [5.612, 10.498, 3.832], [10.99, 10.313, 9.004], [10.917, 1.819, 0.637], [1.803, 10.304, 6.016], [8.088, 7.119, 4.405], [8.967, 6.003, 8.83], [4.326, 6.353, 2.017], [0.7, 9.02, 0.279], [5.675, 8.024, 3.26], [9.847, 3.836, 10.057], [2.976, 8.589, 10.904], [11.184, 3.408, 7.842], [8.357, 3.437, 8.014], [8.446, 10.569, 8.781], [5.861, 10.485, 8.566], [9.796, 5.277, 3.398], [1.495, 1.601, 5.32], [6.422, 10.074, 0.655], [0.613, 2.388, 2.985], [8.188, 3.02, 3.266], [6.783, 5.667, 2.538], [9.877, 0.164, 6.66], [2.303, 6.148, 0.122], [9.876, 1.439, 8.95], [11.066, 10.943, 4.389], [10.964, 6.183, 10.476], [5.193, 0.136, 5.98], [0.406, 6.361, 5.053], [3.959, 0.957, 8.01], [9.022, 9.443, 5.145], [5.157, 5.7, 4.585], [2.572, 3.793, 4.224], [9.472, 5.352, 6.128], [2.072, 7.774, 6.42], [8.785, 9.431, 0.866], [7.005, 7.82, 0.734], [4.668, 3.7, 0.946], [2.532, 2.251, 1.268], [4.919, 0.998, 0.865], [6.19, 1.49, 4.239], [2.586, 9.484, 1.761], [2.36, 10.978, 3.611], [10.981, 6.999, 7.497], [1.16, 0.099, 1.617], [6.989, 0.899, 10.409], [1.68, 5.194, 7.022], [7.065, 1.319, 7.736], [3.787, 9.591, 7.451], [2.852, 3.225, 7.844], [7.415, 0.989, 1.847], [0.668, 4.47, 1.098], [3.605, 2.259, 10.201], [8.618, 0.603, 4.25], [5.472, 3.164, 8.536], [8.435, 7.673, 6.976], [3.867, 8.848, 4.956], [4.717, 6.763, 10.391], [11.232, 3.758, 5.044]], "Si": [[7.998, 8.238, 5.502], [1.03, 6.595, 6.535], [1.436, 4.028, 8.141], [7.107, 0.212, 8.924], [2.887, 9.12, 6.202], [4.74, 10.895, 7.474], [5.459, 6.361, 3.159], [9.885, 11.182, 8.274], [1.006, 5.241, 10.99], [0.99, 1.748, 1.531], [6.444, 0.46, 0.668], [7.611, 1.558, 3.387], [9.503, 5.424, 10.26], [4.008, 2.323, 0.532], [1.233, 2.935, 4.401], [9.612, 10.93, 5.124], [9.808, 3.01, 8.659], [4.019, 2.409, 8.68], [1.342, 0.064, 4.846], [10.52, 5.196, 4.804], [9.414, 6.464, 7.341], [5.398, 9.017, 4.485], [6.846, 2.927, 7.566], [3.174, 7.044, 10.218]]}}, "run_times": ["melt and quench on the learned potential PET-MAD-S 1.6 (with VASP's single points, to correct its pressure), 6 runs (100 to 102 atoms): 5,929 to 8,418 s each on 4 vCPUs (AMD EPYC).", "r²SCAN+rVV10 relaxation in VASP, 6 runs (100 to 102 atoms): 307 to 2,254 s each on 16 vCPUs (AMD EPYC, Intel Xeon).", "r²SCAN response to a field in VASP, 4 runs (100 to 102 atoms): 1,125 to 2,593 s each on 16 vCPUs (AMD EPYC, Intel Xeon).", "r²SCAN response to a field in VASP (again, by damped steps, as the Born charges had missed their sum rule), 2 runs (100 atoms): 2,444 to 2,653 s each on 16 vCPUs (AMD EPYC).", "r²SCAN+rVV10 force constants in VASP, 4 runs (100 to 102 atoms): 588 to 1,382 s each on 16 vCPUs (AMD EPYC).", "r²SCAN+rVV10 elastic constants in VASP, 5 runs (100 to 102 atoms): 742 to 1,072 s each on 16 vCPUs (AMD EPYC, Intel Xeon).", "HSE06 levels in VASP, 4 runs (100 to 102 atoms): 146 to 298 s each on 16 vCPUs (AMD EPYC, Intel Xeon).", "r²SCAN optical spectrum in VASP, 4 runs (100 to 102 atoms): 557 to 752 s each on 16 vCPUs (AMD EPYC, Intel Xeon).", "r²SCAN+rVV10 elastic constants in VASP, with no result: 736 s on 16 vCPUs (Intel Xeon)."]}